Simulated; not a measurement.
{"material": "amorphous Ba₀.₆Ti₀.₄O₁.₂N₀.₁₃ on GaN", "family": "amorphous insulators on GaN and silicon carbide", "design": {"channel": "GaN", "host": "Ba", "guest": "Ti", "share": 0.4, "nitrogen": 0.1}, "what": "one cell of amorphous Ba₀.₆Ti₀.₄O₁.₂N₀.₁₃", "formula": "Ba25Ti17N6O50", "method": "Quenched from the melt with the learned potential PET-MAD, which also gave the vibrations, and relaxed with its cell in r²SCAN (our DFT code). The gap with vibrations is from one snapshot, so its difference from the gap at rest is noisy. A gap is at Γ. It passes over one filled level for every 20 anions, and up to as many empty ones that are spread over fewer than ten atoms. The optical permittivity is from r²SCAN in VASP.", "check_against_measurements": {"summary": "Barriers for holes were compared with 18 photoemission values from three groups, mostly of simple oxides on GaN. A change of insulator within one group's values was 0.63 eV off, against 1.03 eV for predicting no change, but among the metal oxides alone it was hardly better than predicting no change. Barriers for electrons failed the same check (1.6 eV off, no better than no change), and oxynitrides, the interface's own dipole and the other properties are unchecked.", "properties": {"barrier for holes": {"bar": "missed, with an error in a change of 0.63 eV, where 0.5 was allowed and predicting no change gives 1.03", "least_change_taken_as_resolved": "0.65 eV"}}, "failed": {"barrier for electrons": "an error in a change of 1.63 eV, against a bar of 0.50 and 1.60 for predicting no change"}}, "known_limit": "Against 12 measured cases on GaN and SiC, ten of this method's conduction edges were within about 0.8 eV, as often high as low. MgO's was about 3 eV too low, and that of an oxide of Al and Ti 1.5 eV too high. So a change in the barrier for electrons between insulators was no better than predicting none.", "caveats": ["By our own rule, a cell is partly crystallised if its cations' strongest Bragg peak is over half a perfect crystal's. Glassy ones have 0.15 to 0.4 of it, and some lie between.", "The hybrid's gaps of these glasses can miss those of real films by about 2 eV either way. Silica's is 9.9 eV against a measured 8.9 (Afanas'ev and Stesmans, 2000), and MgO's barriers on GaN are 2.3 eV for holes and 0.1 for electrons, against a measured 1.2 and 2.8 (Supardan and colleagues, 2019)."], "quench_ps": 13.8, "partly_crystallised": false, "density_g_cm3": 4.458, "optical_permittivity_zz": 3.539, "gap_ev": {"r2scan": 3.128, "hse06": 3.962, "dielectric_dependent_pbe0": 4.946, "dielectric_dependent_pbe0_with_vibrations": 4.945}, "cations": {"Ba": {"anions_around": 5.72, "median_bond_angstrom": 2.734}, "Ti": {"anions_around": 4.235, "median_bond_angstrom": 1.846}}, "largest_force_left_ev_angstrom": 0.046, "structure_from_learned_potential": {"lattice_angstrom": [[12.37, 0.0, 0.0], [0.0, 12.37, 0.0], [0.0, 0.0, 12.37]], "sites_fractional": [["Ba", 0.6258, 0.4948, 0.0086], ["O", 0.2398, 0.2939, 0.3223], ["N", 0.3461, 0.8132, 0.9002], ["Ti", 0.9417, 0.4829, 0.1348], ["Ba", 0.428, 0.9678, 0.4436], ["Ba", 0.0089, 0.9728, 0.86], ["Ti", 0.2608, 0.1962, 0.4286], ["Ba", 0.545, 0.6153, 0.4223], ["O", 0.8933, 0.2079, 0.3224], ["O", 0.3938, 0.9916, 0.2178], ["O", 0.6211, 0.0387, 0.3737], ["Ba", 0.022, 0.77, 0.1708], ["O", 0.6167, 0.0101, 0.0093], ["Ti", 0.7282, 0.1104, 0.7138], ["O", 0.844, 0.1445, 0.0964], ["Ti", 0.112, 0.9515, 0.35], ["Ba", 0.9982, 0.1512, 0.6156], ["O", 0.0569, 0.9249, 0.6756], ["Ba", 0.2057, 0.6639, 0.4238], ["Ti", 0.437, 0.6652, 0.1539], ["O", 0.4147, 0.2532, 0.7172], ["O", 0.3621, 0.6518, 0.567], ["Ti", 0.7441, 0.6716, 0.1851], ["O", 0.9063, 0.5727, 0.6539], ["Ti", 0.7468, 0.4362, 0.3265], ["Ba", 0.7949, 0.9321, 0.0107], ["O", 0.5265, 0.4563, 0.706], ["O", 0.2458, 0.8583, 0.3345], ["Ba", 0.2396, 0.5087, 0.0113], ["Ba", 0.9074, 0.6315, 0.868], ["Ba", 0.6038, 0.2042, 0.4897], ["O", 0.0791, 0.733, 0.5677], ["Ti", 0.3677, 0.2742, 0.9432], ["O", 0.7914, 0.3804, 0.1794], ["Ba", 0.268, 0.1107, 0.7197], ["Ba", 0.7713, 0.4088, 0.6266], ["O", 0.9999, 0.5536, 0.2455], ["Ba", 0.8262, 0.0137, 0.3909], ["O", 0.3537, 0.8808, 0.6467], ["N", 0.6635, 0.246, 0.7419], ["Ba", 0.431, 0.3433, 0.2633], ["O", 0.3429, 0.1305, 0.9301], ["O", 0.8704, 0.8434, 0.537], ["O", 0.9977, 0.3347, 0.1516], ["O", 0.7911, 0.1222, 0.5791], ["Ti", 0.5328, 0.316, 0.7719], ["Ba", 0.7268, 0.8258, 0.6844], ["O", 0.4218, 0.5514, 0.2384], ["O", 0.3151, 0.5981, 0.8288], ["N", 0.5196, 0.7119, 0.7602], ["Ti", 0.0277, 0.4929, 0.6492], ["Ti", 0.3228, 0.8638, 0.2116], ["Ti", 0.6023, 0.5841, 0.7257], ["O", 0.1869, 0.2313, 0.5494], ["Ba", 0.5907, 0.9395, 0.2025], ["Ba", 0.0454, 0.3605, 0.3802], ["O", 0.4049, 0.1855, 0.4461], ["N", 0.292, 0.7186, 0.1243], ["O", 0.1027, 0.5028, 0.5207], ["O", 0.4543, 0.6106, 0.0065], ["N", 0.516, 0.3208, 0.9223], ["O", 0.7364, 0.5953, 0.3137], ["O", 0.1042, 0.5245, 0.7681], ["O", 0.8222, 0.0817, 0.8257], ["O", 0.0316, 0.9989, 0.4683], ["Ba", 0.6908, 0.1934, 0.9646], ["O", 0.6073, 0.6804, 0.1395], ["Ba", 0.1831, 0.7459, 0.7403], ["Ba", 0.0512, 0.3237, 0.8725], ["O", 0.0437, 0.8121, 0.375], ["Ba", 0.48, 0.9799, 0.8645], ["N", 0.621, 0.393, 0.3762], ["Ba", 0.3048, 0.4454, 0.6812], ["O", 0.8466, 0.8195, 0.8598], ["O", 0.8228, 0.5869, 0.0897], ["O", 0.8486, 0.4328, 0.4319], ["Ti", 0.2415, 0.805, 0.0066], ["O", 0.2606, 0.3518, 0.8721], ["O", 0.6697, 0.6073, 0.6009], ["Ti", 0.8788, 0.2501, 0.1876], ["O", 0.9733, 0.3569, 0.674], ["O", 0.5338, 0.8008, 0.5279], ["O", 0.2182, 0.0672, 0.3692], ["O", 0.1071, 0.7754, 0.953], ["Ti", 0.4181, 0.6844, 0.877], ["O", 0.4515, 0.784, 0.252], ["O", 0.0191, 0.5099, 0.0179], ["Ba", 0.8997, 0.644, 0.4556], ["O", 0.3331, 0.311, 0.0825], ["O", 0.6254, 0.0063, 0.7113], ["Ba", 0.2339, 0.1239, 0.1482], ["O", 0.8035, 0.8042, 0.1946], ["O", 0.2315, 0.9228, 0.0947], ["Ti", 0.4389, 0.7637, 0.6292], ["O", 0.0497, 0.9804, 0.227], ["O", 0.7028, 0.5536, 0.8277], ["Ti", 0.0138, 0.8637, 0.5479], ["O", 0.0902, 0.1458, 0.8]]}, "structure_after_r2scan": {"lattice_angstrom": [[12.354, -0.1, -0.287], [-0.1, 12.103, 0.353], [-0.287, 0.353, 12.8]], "sites_fractional": [["Ba", 0.613, 0.4726, 0.0215], ["O", 0.2468, 0.2987, 0.3099], ["N", 0.3455, 0.8348, 0.8956], ["Ti", 0.9473, 0.4948, 0.1319], ["Ba", 0.4392, 0.972, 0.4218], ["Ba", 0.989, 0.9632, 0.8541], ["Ti", 0.2728, 0.2012, 0.4185], ["Ba", 0.5394, 0.6327, 0.4337], ["O", 0.8605, 0.2056, 0.3665], ["O", 0.4051, 0.9906, 0.2081], ["O", 0.6379, 0.0235, 0.3731], ["Ba", 0.0382, 0.7895, 0.1624], ["O", 0.6188, 0.9985, 0.0002], ["Ti", 0.7317, 0.1021, 0.7363], ["O", 0.7862, 0.132, 0.171], ["Ti", 0.1279, 0.9527, 0.348], ["Ba", 0.9832, 0.1467, 0.5988], ["O", 0.0393, 0.9217, 0.6695], ["Ba", 0.2085, 0.6668, 0.4326], ["Ti", 0.4662, 0.6759, 0.1434], ["O", 0.4034, 0.2382, 0.743], ["O", 0.3674, 0.6494, 0.5738], ["Ti", 0.7507, 0.6811, 0.187], ["O", 0.9034, 0.5757, 0.6368], ["Ti", 0.7187, 0.4505, 0.3448], ["Ba", 0.6759, 0.8197, 0.9173], ["O", 0.5249, 0.4559, 0.7293], ["O", 0.2558, 0.852, 0.3198], ["Ba", 0.2394, 0.5099, 0.0222], ["Ba", 0.9098, 0.6184, 0.846], ["Ba", 0.6453, 0.1852, 0.4784], ["O", 0.0907, 0.7387, 0.5638], ["Ti", 0.3764, 0.28, 0.9557], ["O", 0.6912, 0.3439, 0.2359], ["Ba", 0.259, 0.0935, 0.6796], ["Ba", 0.752, 0.4208, 0.6136], ["O", 0.0266, 0.5626, 0.2298], ["Ba", 0.8513, 0.9883, 0.3435], ["O", 0.3372, 0.8788, 0.6382], ["N", 0.6543, 0.2356, 0.728], ["Ba", 0.4596, 0.3411, 0.2733], ["O", 0.3333, 0.1391, 0.9704], ["O", 0.8774, 0.8409, 0.5075], ["O", 0.9214, 0.3498, 0.1835], ["O", 0.7831, 0.0783, 0.6084], ["Ti", 0.5323, 0.3027, 0.777], ["Ba", 0.7282, 0.8449, 0.637], ["O", 0.4739, 0.5466, 0.2114], ["O", 0.3108, 0.6074, 0.8434], ["N", 0.5138, 0.7205, 0.7657], ["Ti", 0.0202, 0.4904, 0.6335], ["Ti", 0.3357, 0.8584, 0.2051], ["Ti", 0.5984, 0.5904, 0.7431], ["O", 0.1856, 0.2278, 0.5241], ["Ba", 0.6094, 0.9492, 0.1897], ["Ba", 0.0414, 0.3589, 0.3775], ["O", 0.419, 0.1921, 0.4427], ["N", 0.3165, 0.7191, 0.1107], ["O", 0.086, 0.5066, 0.5062], ["O", 0.4862, 0.6342, 0.9978], ["N", 0.5319, 0.2962, 0.9243], ["O", 0.7194, 0.6104, 0.3131], ["O", 0.1033, 0.5168, 0.7496], ["O", 0.8427, 0.1119, 0.8372], ["O", 0.0496, 0.0013, 0.46], ["Ba", 0.7163, 0.1717, 0.9787], ["O", 0.6266, 0.7289, 0.1233], ["Ba", 0.1752, 0.7489, 0.7448], ["Ba", 0.0596, 0.3063, 0.848], ["O", 0.0542, 0.8149, 0.3651], ["Ba", 0.4651, 0.0243, 0.8709], ["N", 0.6142, 0.4243, 0.4308], ["Ba", 0.3071, 0.4551, 0.704], ["O", 0.8486, 0.8077, 0.8321], ["O", 0.8189, 0.5804, 0.1041], ["O", 0.8435, 0.4388, 0.4233], ["Ti", 0.248, 0.8122, 0.0023], ["O", 0.2658, 0.3626, 0.8878], ["O", 0.6611, 0.619, 0.6225], ["Ti", 0.814, 0.2529, 0.2387], ["O", 0.9652, 0.3513, 0.6593], ["O", 0.5307, 0.8149, 0.5391], ["O", 0.2419, 0.0639, 0.3683], ["O", 0.1139, 0.7685, 0.9532], ["Ti", 0.4161, 0.7011, 0.8796], ["O", 0.4661, 0.7789, 0.2527], ["O", 0.0168, 0.489, 0.0141], ["Ba", 0.9123, 0.6488, 0.4315], ["O", 0.3665, 0.3326, 0.0857], ["O", 0.6444, 0.9831, 0.7658], ["Ba", 0.2472, 0.1263, 0.1504], ["O", 0.8321, 0.7991, 0.212], ["O", 0.2292, 0.9188, 0.0964], ["Ti", 0.4332, 0.7703, 0.6321], ["O", 0.0634, 0.9996, 0.2301], ["O", 0.6976, 0.5713, 0.8512], ["Ti", 0.0186, 0.8674, 0.5417], ["O", 0.0989, 0.1365, 0.7709]]}, "run_times": ["r²SCAN and HSE06 on the channel's crystal in our DFT code (4 atoms): 11 s on 16 vCPUs (Intel Xeon).", "melt, quench and vibrations of the glass with PET-MAD, 6 runs (98 atoms): 744 to 1,005 s each on 4 vCPUs (Intel Xeon).", "r²SCAN relaxation of the glass in our DFT code, 6 runs (98 atoms): 299 to 1,301 s each on 16 vCPUs (AMD EPYC, Intel Xeon).", "levels of the glass in our DFT code, once with HSE06 and twice with dielectric-dependent PBE0, 6 runs (98 atoms): 352 to 414 s each on 16 vCPUs (AMD EPYC).", "melt and quench of the insulator on the channel with PET-MAD, 10 runs (277 atoms): 538 to 1,816 s each on 16 vCPUs (AMD EPYC, Intel Xeon).", "r²SCAN relaxation of the stack in our DFT code, 10 runs (367 atoms): 672 to 2,663 s each on 16 vCPUs (AMD EPYC, Intel Xeon)."]}